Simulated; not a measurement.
{"formula": "Sr2MgAg6", "space_group": "P-3m1", "property": "optical response and colour of a metal", "method": {"name": "r²SCAN", "program": "dft", "known_error": "In our tests on 21 metals, its reflectance near 633 nm missed the measured one by 4 percentage points in the median, but by 19 to 28 in copper, TiN and AuAl₂, and in an earlier test by 38 in VN."}, "notes": ["The spectrum is that of independent particles, without local fields or spin–orbit coupling. The free electrons' damping isn't calculated, but taken as 0.1 eV. The transitions between bands are smeared by 0.1 eV, and their lifetimes, which would smooth peaks and dips, are left out.", "A reflectance is a flat surface's at normal incidence, and the colour is that of its mirror reflection in daylight. They and ε are means over polarisations. The film is free-standing and has that mean ε, and the sunlight is AM1.5G. The sphere is far smaller than the wavelength, and a value for a range is a mean over photon energy.", "r²SCAN puts the filled d bands of Ag too high, so any transitions from them begin too low, in a true metal by some tenths of an eV.", "The lowest plasmon is taken as the first energy at which ε₁ rises through zero with an ε₂ under 2, or under 5 if that zero is sharp. The strongest peak of energy loss can lie far higher. Over 8 eV ε₁ often grazes zero, so the plasmon can be many eV wide, and another zero could have counted. Its energy hasn't been tested against measurement."], "structure": {"cell": {"a": 6.232, "c": 6.202}, "sites": [["Sr", "2d", "1/3", "2/3", 0.1569], ["Mg", "1a", 0, 0, 0], ["Ag", "6i", 0.1787, 0.8213, 0.6664]], "relaxed_in": "r²SCAN", "starting_structure": "a calculated one from the Alexandria database"}, "values": {"unscreened_plasma_energy_of_free_electrons_eV": 4.68, "polarisation_of_plasmon_and_onset": "none, as they are those of the mean ε", "lowest_plasmon_eV": 8.04, "interband_onset_eV": null, "reflectance_percent": {"450 nm": 74, "550 nm": 80, "633 nm": 80, "650 nm": 80}, "permittivity_at_633_nm": {"ε1": -16, "ε2": 9.2}, "interband_ε2": {"0.5 eV": 95, "0.75 eV": 52, "1 eV": 33, "1.25 eV": 24, "1.5 eV": 18, "2 eV": 8.2, "3 eV": 2.6, "5 eV": 3.1}, "plasmonic_quality_−ε1/ε2_at_633_nm": 1.8, "colour_CIELAB": {"L*": 91, "a*": -1, "b*": 4, "C*": 4}, "sunlight_absorbed_by_an_opaque_piece_percent": 21, "daylight_through_a_10_nm_film_percent": 42, "width_of_hyperbolic_range_eV": 0.0, "absorption_of_a_small_sphere_in_water_um2_per_um3": {"400 to 700 nm": 32, "700 to 1350 nm": 3.3}, "mean_interband_ε2_from_800_to_2500_nm": 39}, "ground_state": {"method": "r²SCAN", "program": "dft", "energy_above_hull_meV_per_atom": 78, "magnetic_order": "none"}, "notes_on_the_results": {"notes": ["The free electrons' plasma energy is 4.68 eV (4.6 across c and 4.8 along c). The mean ε₁ first rises through zero at 4.10 eV, but with an ε₂ of 2.1 that is too damped to count as a plasmon. With such a loss a zero counts only if its width is under a fifth of its energy, and this one's width is 2.23 eV. The lowest zero that is sharp, or has little loss, is the plasmon at 8.04 eV. By axis, the lowest plasmons are: 8.00 eV (a zero at 4.44 eV is too damped) across c and 3.95 eV along c.", "Up to 8 eV, the mean ε₂ of the transitions between bands has a local peak of 3.7 at 5.7 eV. It is already over 1 at 0.3 eV, the lowest energy that is looked at, so no onset is given. A clear window, in which it stays under 1 just above the plasmon, is looked for only where the plasmon lies under 5 eV.", "Between 0.5 and 5 eV, a small sphere of it in water absorbs with its most prominent peak at 3.46 eV, where its cross-section for each volume is 212 μm² per μm³ and ε is −3.3 + 1.5i for the polarisation that absorbs most. The sphere's plasmon needs ε₁ near −3.5 and a small ε₂.", "From 5.30 eV to 5.80 eV, ε₁ is negative for one polarisation and positive for another, and that is the widest of several such stretches. But to count as hyperbolic it has to be larger in size than ε₂ in both, and no such range is 0.05 eV wide. Within that stretch it comes nearest at 5.74 eV, where ε is −0.28 + 3.2i across c and 0.43 + 4.8i along c."]}, "run_times": {"this_property": ["r²SCAN single point with independent-particle optics (9 atoms, 336 k-points, 142 bands, k·p interpolation between the k-points): 1.8 min on 4 vCPUs (AMD EPYC)."]}}